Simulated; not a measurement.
{"formula": "Ca2Ta2O7", "space_group": "C2/m", "property": "point defect", "of": {"defect": "Ta on Ca's site"}, "method": {"name": "HSE06 supercell at one k-point, with the atoms held where r²SCAN left them after a search in PBEsol, and corrected for its size", "program": "VASP 6.6.1, with our DFT code for the band gap and the permittivities, and pydefect 0.10.1 for the correction"}, "notes": ["Charges from +3 to −1 were calculated, in a supercell of 66 atoms whose images lie 9.7 Å apart. There, at one mean-value k-point, away from Γ, VASP relaxed 23 defect structures with PBEsol, and then, with r²SCAN, the best at each charge that the defect held. A relaxation stops, often at its first step in the second functional, once it is predicted to gain under 4 meV more in the first or 8 meV in the second, and that gain is counted. One that runs out of steps may have up to 50 meV left. The size correction (after Kumagai and Oba) uses a static permittivity of 6.7 to 14.2 by axis.", "Where Ta has a partly filled d or f shell, its levels are less sure, since its structures and spins come from semilocal functionals, and a hybrid too can misplace such a shell.", "Each charge's spin was chosen at a k-point that splits degenerate levels, and in PBEsol unless another came close there, so a higher one may be the true one. Only the nearest neighbours are listed, so longer bonds may be left out.", "In such a compound of Ta, HSE06's gap may be too wide as well as too narrow, and the levels' depths err with it.", "The remaining notes are on the crystal's structure and ground state.", "In a wide-gap oxide of Ti, V, Nb, Ta, Mo or W, the gap in r²SCAN is typically 0 to 15% below the measured edge of absorption, by our tests."], "caution": "The crystal's structure or ground state is in some doubt; see the notes after the results.", "structure": {"cell": {"a": 6.709, "b": 9.698, "c": 5.514, "beta": 100.68}, "sites": [["Ca", "4g", 0, 0.3122, 0], ["Ta", "4i", 0.255, 0, 0.3906], ["O", "2c", 0, 0, 0.5], ["O", "4i", 0.4345, 0, 0.707], ["O", "8j", 0.2265, 0.1588, 0.2055]], "relaxed_in": "r²SCAN", "starting_structure": "a calculated one from the Alexandria database"}, "values": {"host_band_gap_eV": 6.25, "stable_charges": [3, 2, 0, -1], "further_charges_may_be_stable": true, "transition_levels": [{"charges": "+3/+2", "above_valence_band_eV": 3.83, "below_conduction_band_eV": 2.42}, {"charges": "+2/0", "above_valence_band_eV": 5.07, "below_conduction_band_eV": 1.18}, {"charges": "0/-1", "above_valence_band_eV": 5.25, "below_conduction_band_eV": 1.0}]}, "ground_state": {"method": "r²SCAN", "program": "our DFT code", "energy_above_hull_meV_per_atom": 58, "magnetic_order": "none"}, "notes_on_the_results": {"notes": ["VASP then ran HSE06 on five of the defect's structures and on the perfect cell, with the atoms held. Those are the states that were stable in r²SCAN or might become so, with any other spin that lay lowest in PBEsol but that neither of the two could hold, and the hybrid hasn't tested any other charge. The valence-band top is the perfect cell's highest level, moved by r²SCAN's step from its k-point to the true top, and the gap of 6.2 eV is HSE06's by our DFT code. These values leave out spin–orbit coupling, which narrows the ground state's gap by 0.05 eV.", "As the Fermi level rises through the gap, the defect's charge goes from +3 to +2, then 0, then −1. (+3/+2) lies 3.83 eV above the valence-band top and 2.42 eV below the conduction-band bottom. (+2/0) lies 5.07 eV above the valence-band top and 1.18 eV below the conduction-band bottom. It takes more than one electron at once, but there the charge +1 lies 0.08 eV higher, so near that a negative U isn't shown. (0/−1) lies 5.25 eV above the valence-band top and 1.00 eV below the conduction-band bottom.", "Counting from the valence-band top, the study from r²SCAN's energies, in the same gap, has (+3/+2) at 3.85 eV; (+2/+1) at 4.91 eV; (+1/0) at 4.98 eV; (0/−1) at 5.12 eV.", "At a charge of +3, it has 6 O at 1.95 to 2.06 Å, where Ca had 6 O at 2.27 to 2.42 Å. At a charge of +2, with one unpaired electron and 88% of the atoms' spin on one Ta, it has 6 O at 2.01 to 2.19 Å, where Ca had 6 O at 2.27 to 2.42 Å. At a charge of 0, with one unpaired electron and 74% of the atoms' spin on one Ta, it has 6 O at 2.00 to 2.34 Å, where Ca had 6 O at 2.27 to 2.42 Å, and lies 0.4 Å off the site. At a charge of −1, it has 6 O at 1.98 to 2.37 Å, where Ca had 6 O at 2.27 to 2.42 Å, and lies 0.4 Å off the site.", "The remaining notes are on the crystal's structure and ground state.", "The crystal lies 58 meV per atom above another structure of this formula, one built by analogy with a form of Ca₂Nb₂O₇, in space group P2_1.", "Another structure of this formula, a measured one (COD 1001177) in space group Fd-3m, lies 42 meV per atom below the crystal."], "on_the_method": {"known_error": "This sort of defect wasn't checked systematically, but donors' levels deeper than 0.1 eV were 0.3 eV from measured ones on average, and anion vacancies' 0.5 eV."}}, "run_times": {"this_property": ["Our DFT code, r²SCAN single point (11 atoms, 60 k-points): 6 s on 4 vCPUs (AMD EPYC).", "Our DFT code, HSE06 single point with band energies (11 atoms, 30 k-points, bands at 7 k-points): 57 s on 16 vCPUs (AMD EPYC).", "Our DFT code, r²SCAN single point with band energies (11 atoms, 135 k-points, bands at 4 k-points): 7 s on 4 vCPUs (AMD EPYC).", "Our DFT code, r²SCAN DFPT Γ-point phonons, permittivity and Born charges with their ground state (11 atoms, 60 k-points, further k-points of its own for the field's response): 20 s on 16 vCPUs (AMD EPYC).", "pydefect, finite-size charge corrections, 26 runs: 2 to 3 s each on 4 vCPUs, summing to 69 s.", "Its runs, timed or not, include those on the perfect crystal, and the semilocal search for the defect's structures."]}}